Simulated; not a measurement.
{"series": "dissociative adsorption, as the crystal changes (reaction: SiHCl₃(g) → SiCl₃* + H*; face: (001)-2×1; cover of the other sites: none; site: neighbouring atoms of two dimers in one row)", "what_changes": "the crystal", "about": "These values are gathered from the members' own records, and the series may have further members that aren't given here. A pair of members is compared in the methods that have both. The methods disagree on it if two put it in opposite orders, each by more than any stated margin, and it's otherwise too close to tell if one is within that margin. Signs are counted likewise. A percentage is null where the mean size is within the margin. Agreement between methods doesn't show that they're right.", "quantities": [{"quantity": "the barrier from the lowest earlier minimum on the surface to the saddle, in eV", "methods_and_checks": ["Plane-wave PAW DFT on slabs in the DFT code, with no zero-point terms. A learned potential proposed the structures, r²SCAN+rVV10 converged them, and any other method is a single point on those. This sort of step missed our check against measurements. Against 3 measured activation energies of hydrides' and HCl's sticking on Si(001) and Ge(001), with zero-point terms added and the lowest of our mechanisms for each, r²SCAN+rVV10 was off by 0.33 eV on average (98% of their mean size), and too low in each. On the same structures the error was 0.26 eV (77%) in HSE06-D3(BJ), 0.21 eV (62%) in rev-vdW-DF2, 0.19 eV (57%) in RPBE. An apparent activation energy of sticking is only a rough measure of the saddle's energy from the gas. RPBE has no dispersion term, so can put a state that dispersion binds, as it does a large adsorbed molecule, far too high. The methods' agreement is therefore also counted without it."], "members": [{"member": "Ge, at neighbouring atoms of two dimers in one row (bare Ge and bare Ge)", "r²SCAN+rVV10": 0.42, "HSE06-D3(BJ)": 0.48, "rev-vdW-DF2": 0.42, "RPBE": 0.48}, {"member": "Si, at neighbouring atoms of two dimers in one row (bare Si and bare Si)", "note": "Its own record lists a doubt.", "r²SCAN+rVV10": 0.28, "HSE06-D3(BJ)": 0.22, "rev-vdW-DF2": 0.23, "RPBE": 0.34}], "agreement": {"margin": 0.03, "all methods but RPBE": {"on_each_member's_sign": {"agree": 2, "disagree": 0}, "on_each_pair's_order": {"agree": 1, "disagree": 0}}, "all methods": {"on_each_member's_sign": {"agree": 2, "disagree": 0}, "on_each_pair's_order": {"agree": 1, "disagree": 0}}, "HSE06-D3(BJ) against r²SCAN+rVV10": {"on_each_member's_sign": {"agree": 2, "disagree": 0}, "on_each_pair's_order": {"agree": 1, "disagree": 0}, "mean_difference": 0.0, "mean_absolute_difference_as_percent_of_the_mean_size": 17.1, "mean_absolute_difference_in_changes_between_members_as_percent_of_their_mean_size": 85.7}, "rev-vdW-DF2 against r²SCAN+rVV10": {"on_each_member's_sign": {"agree": 2, "disagree": 0}, "on_each_pair's_order": {"agree": 1, "disagree": 0}, "mean_difference": -0.025, "mean_absolute_difference_as_percent_of_the_mean_size": 7.1, "mean_absolute_difference_in_changes_between_members_as_percent_of_their_mean_size": 35.7}, "RPBE against r²SCAN+rVV10": {"on_each_member's_sign": {"agree": 2, "disagree": 0}, "on_each_pair's_order": {"agree": 1, "disagree": 0}, "mean_difference": 0.06, "mean_absolute_difference_as_percent_of_the_mean_size": 17.1, "mean_absolute_difference_in_changes_between_members_as_percent_of_their_mean_size": 0.0}}}, {"quantity": "the largest rise on the whole way from the reactants to the products, any desorption included, in eV", "methods_and_checks": ["Plane-wave PAW DFT on slabs in the DFT code, with no zero-point terms. A learned potential proposed the structures, r²SCAN+rVV10 converged them, and any other method is a single point on those. This sort of step missed our check against measurements. Against 3 measured activation energies of hydrides' and HCl's sticking on Si(001) and Ge(001), with zero-point terms added and the lowest of our mechanisms for each, r²SCAN+rVV10 was off by 0.33 eV on average (98% of their mean size), and too low in each. On the same structures the error was 0.26 eV (77%) in HSE06-D3(BJ), 0.21 eV (62%) in rev-vdW-DF2, 0.19 eV (57%) in RPBE. An apparent activation energy of sticking is only a rough measure of the saddle's energy from the gas. RPBE has no dispersion term, so can put a state that dispersion binds, as it does a large adsorbed molecule, far too high. The methods' agreement is therefore also counted without it."], "members": [{"member": "Ge, at neighbouring atoms of two dimers in one row (bare Ge and bare Ge)", "r²SCAN+rVV10": 0.42, "HSE06-D3(BJ)": 0.48, "rev-vdW-DF2": 0.42, "RPBE": 0.73}, {"member": "Si, at neighbouring atoms of two dimers in one row (bare Si and bare Si)", "note": "Its own record lists a doubt.", "r²SCAN+rVV10": 0.28, "HSE06-D3(BJ)": 0.22, "rev-vdW-DF2": 0.23, "RPBE": 0.51}], "agreement": {"margin": 0.03, "all methods but RPBE": {"on_each_member's_sign": {"agree": 2, "disagree": 0}, "on_each_pair's_order": {"agree": 1, "disagree": 0}}, "all methods": {"on_each_member's_sign": {"agree": 2, "disagree": 0}, "on_each_pair's_order": {"agree": 1, "disagree": 0}}, "HSE06-D3(BJ) against r²SCAN+rVV10": {"on_each_member's_sign": {"agree": 2, "disagree": 0}, "on_each_pair's_order": {"agree": 1, "disagree": 0}, "mean_difference": 0.0, "mean_absolute_difference_as_percent_of_the_mean_size": 17.1, "mean_absolute_difference_in_changes_between_members_as_percent_of_their_mean_size": 85.7}, "rev-vdW-DF2 against r²SCAN+rVV10": {"on_each_member's_sign": {"agree": 2, "disagree": 0}, "on_each_pair's_order": {"agree": 1, "disagree": 0}, "mean_difference": -0.025, "mean_absolute_difference_as_percent_of_the_mean_size": 7.1, "mean_absolute_difference_in_changes_between_members_as_percent_of_their_mean_size": 35.7}, "RPBE against r²SCAN+rVV10": {"on_each_member's_sign": {"agree": 2, "disagree": 0}, "on_each_pair's_order": {"agree": 1, "disagree": 0}, "mean_difference": 0.27, "mean_absolute_difference_as_percent_of_the_mean_size": 77.1, "mean_absolute_difference_in_changes_between_members_as_percent_of_their_mean_size": 57.1}}}, {"quantity": "the saddle's energy from the gas, in eV", "methods_and_checks": ["Plane-wave PAW DFT on slabs in the DFT code, with no zero-point terms. A learned potential proposed the structures, r²SCAN+rVV10 converged them, and any other method is a single point on those. This sort of step missed our check against measurements. Against 3 measured activation energies of hydrides' and HCl's sticking on Si(001) and Ge(001), with zero-point terms added and the lowest of our mechanisms for each, r²SCAN+rVV10 was off by 0.33 eV on average (98% of their mean size), and too low in each. On the same structures the error was 0.26 eV (77%) in HSE06-D3(BJ), 0.21 eV (62%) in rev-vdW-DF2, 0.19 eV (57%) in RPBE. An apparent activation energy of sticking is only a rough measure of the saddle's energy from the gas. RPBE has no dispersion term, so can put a state that dispersion binds, as it does a large adsorbed molecule, far too high. The methods' agreement is therefore also counted without it."], "members": [{"member": "Ge, at neighbouring atoms of two dimers in one row (bare Ge and bare Ge)", "r²SCAN+rVV10": 0.0, "HSE06-D3(BJ)": -0.12, "rev-vdW-DF2": 0.04, "RPBE": 0.73}, {"member": "Si, at neighbouring atoms of two dimers in one row (bare Si and bare Si)", "note": "Its own record lists a doubt.", "r²SCAN+rVV10": -0.13, "HSE06-D3(BJ)": -0.33, "rev-vdW-DF2": -0.17, "RPBE": 0.51}], "agreement": {"margin": 0.03, "all methods but RPBE": {"on_each_member's_sign": {"agree": 1, "disagree": 1}, "on_each_pair's_order": {"agree": 1, "disagree": 0}}, "all methods": {"on_each_member's_sign": {"agree": 0, "disagree": 2}, "on_each_pair's_order": {"agree": 1, "disagree": 0}}, "HSE06-D3(BJ) against r²SCAN+rVV10": {"on_each_member's_sign": {"agree": 1, "disagree": 0, "too_close_to_tell": 1}, "on_each_pair's_order": {"agree": 1, "disagree": 0}, "mean_difference": -0.16, "mean_absolute_difference_as_percent_of_the_mean_size": 246.2, "mean_absolute_difference_in_changes_between_members_as_percent_of_their_mean_size": 61.5}, "rev-vdW-DF2 against r²SCAN+rVV10": {"on_each_member's_sign": {"agree": 1, "disagree": 0, "too_close_to_tell": 1}, "on_each_pair's_order": {"agree": 1, "disagree": 0}, "mean_difference": 0.0, "mean_absolute_difference_as_percent_of_the_mean_size": 61.5, "mean_absolute_difference_in_changes_between_members_as_percent_of_their_mean_size": 61.5}, "RPBE against r²SCAN+rVV10": {"on_each_member's_sign": {"agree": 0, "disagree": 1, "too_close_to_tell": 1}, "on_each_pair's_order": {"agree": 1, "disagree": 0}, "mean_difference": 0.685, "mean_absolute_difference_as_percent_of_the_mean_size": 1053.8, "mean_absolute_difference_in_changes_between_members_as_percent_of_their_mean_size": 69.2}}}, {"quantity": "the adsorption energy, in eV", "methods_and_checks": ["Plane-wave PAW DFT on slabs in the DFT code, with no zero-point terms. A learned potential proposed the structures, r²SCAN+rVV10 converged them, and any other method is a single point on those. This sort of step missed our check against measurements. Against 3 measured activation energies of hydrides' and HCl's sticking on Si(001) and Ge(001), with zero-point terms added and the lowest of our mechanisms for each, r²SCAN+rVV10 was off by 0.33 eV on average (98% of their mean size), and too low in each. On the same structures the error was 0.26 eV (77%) in HSE06-D3(BJ), 0.21 eV (62%) in rev-vdW-DF2, 0.19 eV (57%) in RPBE. An apparent activation energy of sticking is only a rough measure of the saddle's energy from the gas. RPBE has no dispersion term, so can put a state that dispersion binds, as it does a large adsorbed molecule, far too high. The methods' agreement is therefore also counted without it."], "members": [{"member": "Ge, at neighbouring atoms of two dimers in one row (bare Ge and bare Ge)", "r²SCAN+rVV10": -0.42, "HSE06-D3(BJ)": -0.6, "rev-vdW-DF2": -0.38, "RPBE": 0.25}, {"member": "Si, at neighbouring atoms of two dimers in one row (bare Si and bare Si)", "note": "Its own record lists a doubt.", "r²SCAN+rVV10": -0.41, "HSE06-D3(BJ)": -0.55, "rev-vdW-DF2": -0.39, "RPBE": 0.17}], "agreement": {"margin": 0.03, "all methods but RPBE": {"on_each_member's_sign": {"agree": 2, "disagree": 0}, "on_each_pair's_order": {"agree": 0, "disagree": 0, "too_close_to_tell": 1}}, "all methods": {"on_each_member's_sign": {"agree": 0, "disagree": 2}, "on_each_pair's_order": {"agree": 0, "disagree": 1}}, "HSE06-D3(BJ) against r²SCAN+rVV10": {"on_each_member's_sign": {"agree": 2, "disagree": 0}, "on_each_pair's_order": {"agree": 0, "disagree": 0, "too_close_to_tell": 1}, "mean_difference": -0.16, "mean_absolute_difference_as_percent_of_the_mean_size": 38.6, "mean_absolute_difference_in_changes_between_members_as_percent_of_their_mean_size": null}, "rev-vdW-DF2 against r²SCAN+rVV10": {"on_each_member's_sign": {"agree": 2, "disagree": 0}, "on_each_pair's_order": {"agree": 0, "disagree": 0, "too_close_to_tell": 1}, "mean_difference": 0.03, "mean_absolute_difference_as_percent_of_the_mean_size": 7.2, "mean_absolute_difference_in_changes_between_members_as_percent_of_their_mean_size": null}, "RPBE against r²SCAN+rVV10": {"on_each_member's_sign": {"agree": 0, "disagree": 2}, "on_each_pair's_order": {"agree": 0, "disagree": 0, "too_close_to_tell": 1}, "mean_difference": 0.625, "mean_absolute_difference_as_percent_of_the_mean_size": 150.6, "mean_absolute_difference_in_changes_between_members_as_percent_of_their_mean_size": null}}}, {"quantity": "the reaction energy, in eV", "methods_and_checks": ["Plane-wave PAW DFT on slabs in the DFT code, with no zero-point terms. A learned potential proposed the structures, r²SCAN+rVV10 converged them, and any other method is a single point on those. This sort of step missed our check against measurements. Against 3 measured activation energies of hydrides' and HCl's sticking on Si(001) and Ge(001), with zero-point terms added and the lowest of our mechanisms for each, r²SCAN+rVV10 was off by 0.33 eV on average (98% of their mean size), and too low in each. On the same structures the error was 0.26 eV (77%) in HSE06-D3(BJ), 0.21 eV (62%) in rev-vdW-DF2, 0.19 eV (57%) in RPBE. An apparent activation energy of sticking is only a rough measure of the saddle's energy from the gas. RPBE has no dispersion term, so can put a state that dispersion binds, as it does a large adsorbed molecule, far too high. The methods' agreement is therefore also counted without it."], "members": [{"member": "Ge, at neighbouring atoms of two dimers in one row (bare Ge and bare Ge)", "r²SCAN+rVV10": -1.56, "HSE06-D3(BJ)": -1.69, "rev-vdW-DF2": -1.24, "RPBE": -0.58}, {"member": "Si, at neighbouring atoms of two dimers in one row (bare Si and bare Si)", "note": "Its own record lists a doubt.", "r²SCAN+rVV10": -2.39, "HSE06-D3(BJ)": -2.51, "rev-vdW-DF2": -2.02, "RPBE": -1.3}], "agreement": {"margin": 0.03, "all methods but RPBE": {"on_each_member's_sign": {"agree": 2, "disagree": 0}, "on_each_pair's_order": {"agree": 1, "disagree": 0}}, "all methods": {"on_each_member's_sign": {"agree": 2, "disagree": 0}, "on_each_pair's_order": {"agree": 1, "disagree": 0}}, "HSE06-D3(BJ) against r²SCAN+rVV10": {"on_each_member's_sign": {"agree": 2, "disagree": 0}, "on_each_pair's_order": {"agree": 1, "disagree": 0}, "mean_difference": -0.125, "mean_absolute_difference_as_percent_of_the_mean_size": 6.3, "mean_absolute_difference_in_changes_between_members_as_percent_of_their_mean_size": 1.2}, "rev-vdW-DF2 against r²SCAN+rVV10": {"on_each_member's_sign": {"agree": 2, "disagree": 0}, "on_each_pair's_order": {"agree": 1, "disagree": 0}, "mean_difference": 0.345, "mean_absolute_difference_as_percent_of_the_mean_size": 17.5, "mean_absolute_difference_in_changes_between_members_as_percent_of_their_mean_size": 6.0}, "RPBE against r²SCAN+rVV10": {"on_each_member's_sign": {"agree": 2, "disagree": 0}, "on_each_pair's_order": {"agree": 1, "disagree": 0}, "mean_difference": 1.04, "mean_absolute_difference_as_percent_of_the_mean_size": 52.4, "mean_absolute_difference_in_changes_between_members_as_percent_of_their_mean_size": 13.3}}}]}